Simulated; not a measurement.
{"formula": "Ba2Ag5CmS6", "space_group": "C2/m", "property": "electric field gradients and quadrupole couplings", "method": {"name": "r²SCAN", "program": "dft", "known_error": "In our tests on 74 crystals, none a known magnet or with a U, 83 quadrupole couplings lay typically 10% from the measured ones, but small ones can be far off, and in four salts with nearly degenerate d orbitals Fe's Mössbauer splittings were mostly 1.6 to 3 times too large."}, "notes": ["The gradients are for atoms at rest. Vzz is the tensor's principal value of largest size. A coupling is the size of eQVzz/h, for the isotope's tabulated quadrupole moment Q (Stone, IAEA, INDC(NDS)-0833, 2021). A site's number counts its element's sites in the structure's order.", "Spin–orbit coupling is left out, which can move the gradients at and beside Cm. In our tests it moved some heavy elements' by next to nothing, and Bi's in Bi₂Se₃ by over half.", "The gradients are those of the magnetic state, whose order, uneven filling of the orbitals or slight distortion can give a site a gradient or an asymmetry that the structure's symmetry forbids. Where it makes a site's atoms differ, the largest is given. An NQR line leaves out the hyperfine field of that order, which would split it.", "The remaining notes are on the crystal's structure and ground state.", "Nearly all the compounds of Cm from which the hull is built are copies of like elements' compounds, so a missing competing phase is likelier than usual.", "The gap in r²SCAN is typically 20 to 30% too narrow, by our tests.", "r²SCAN can choose the wrong magnetic order, or give one to a crystal that really has none."], "values": {"sites": {"Ag1": {"Vzz_1e21_V_per_m2": -15.4, "asymmetry": 0.21}, "Ag2": {"Vzz_1e21_V_per_m2": 1.71, "asymmetry": 0.14}, "Ag3": {"Vzz_1e21_V_per_m2": 9.41, "asymmetry": 0.27}, "Ba": {"Vzz_1e21_V_per_m2": 2.59, "asymmetry": 0.06, "isotope": "137Ba", "quadrupole_coupling_size_MHz": 14.8, "highest_NQR_line_MHz": 7.39}, "Cm": {"Vzz_1e21_V_per_m2": null}, "S1": {"Vzz_1e21_V_per_m2": 3.12, "asymmetry": 0.49, "Vzz_axis": "towards a neighbouring Ag", "isotope": "33S", "quadrupole_coupling_size_MHz": 5.24, "highest_NQR_line_MHz": 2.73}, "S2": {"Vzz_1e21_V_per_m2": 4.28, "asymmetry": 0.37, "Vzz_axis": "at 18° to its shortest bond (to Ag)", "isotope": "33S", "quadrupole_coupling_size_MHz": 7.18, "highest_NQR_line_MHz": 3.68}, "S3": {"Vzz_1e21_V_per_m2": -1.53, "asymmetry": 0.08, "Vzz_axis": "at 87° to its shortest bond (to Ag)", "isotope": "33S", "quadrupole_coupling_size_MHz": 2.57, "highest_NQR_line_MHz": 1.29}}}, "structure": {"cell": {"a": 13.98, "b": 4.215, "c": 11.225, "beta": 94.94}, "sites": [["Ag", "2a", 0, 0, 0], ["Ag", "4i", 0.019, 0, 0.2529], ["Ag", "4i", 0.3559, 0, 0.0396], ["Ba", "4i", 0.2526, 0, 0.7056], ["Cm", "2d", 0, 0.5, 0.5], ["S", "4i", 0.1281, 0, 0.4511], ["S", "4i", 0.1584, 0, 0.1003], ["S", "4i", 0.4133, 0, 0.2636]], "relaxed_in": "r²SCAN", "starting_structure": "a guess, made by putting other elements into another crystal's structure, with its cell estimated from like compounds, by learned potentials and a fit to DFT's volumes"}, "ground_state": {"method": "r²SCAN", "program": "dft", "energy_above_hull_meV_per_atom": 0, "magnetic_order": "antiferromagnetic"}, "notes_on_the_results": {"notes": ["In 10²¹ V/m², Vzz comes out as +11.8 (asymmetry 0.58) at Cm. That isn't given as a value, since the f shell may be partly filled, and this calculation can't be relied on for which of its orbitals are filled.", "By Löwdin's projections, S1's p orbital along the axis of Vzz holds 1.59 electrons, and the two across it 1.61 each on average; S2's p orbital along the axis of Vzz holds 1.58 electrons, and the two across it 1.67 each on average; S3's p orbital along the axis of Vzz holds 1.65 electrons, and the two across it 1.62 each on average. These counts move charge from anions to cations, so they compare only between sites with like neighbours, and to about 0.03 electron. In our tests an imbalance of under 0.2 electron followed the gradient poorly."]}, "run_times": {"this_property": ["r²SCAN single point with electric field gradients (28 atoms, 72 k-points, spin-polarised): 37 s on 16 vCPUs (AMD EPYC).", "r²SCAN single point (28 atoms, 72 k-points, spin-polarised): 2.7 min on 16 vCPUs (Intel Xeon).", "Together these used 53 vCPU-minutes."]}}